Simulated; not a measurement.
{"formula": "RbCrO3Cl", "space_group": "P2_1/c", "property": "Bader charges", "method": {"name": "r²SCAN, with Bader's analysis of the density", "program": "our DFT code", "known_error": "In our tests on over 100 crystals, our DFT code's and VASP's mean charges of an element differed by 0.01 e in the median, and by about 0.3 e at most, in perchlorates, where our DFT code's match a calculation with all the electrons."}, "notes": ["A Bader charge is not an oxidation state: in a salt it's usually smaller, and in an alloy it also counts how the atoms share the space.", "Our own script averages the atoms' charges, and gives any maximum of the density on a bond between two like atoms of a non-metal or metalloid to those atoms.", "The remaining notes are on the crystal's structure and ground state.", "In a chromate or an alkali metal's vanadate, the gap in r²SCAN can be too wide, as four were by 15 to 23% in our tests."], "structure": {"cell": {"a": 8.038, "b": 7.583, "c": 8.023, "beta": 90.9}, "sites": [["Rb", "4e", 0.1833, 0.1446, 0.1353], ["Cr", "4e", 0.2223, 0.6275, 0.1299], ["Cl", "4e", 0.4521, 0.7213, 0.6411], ["O", "4e", 0.0718, 0.7341, 0.6178], ["O", "4e", 0.2072, 0.5113, 0.2953], ["O", "4e", 0.2233, 0.5011, 0.9707]], "relaxed_in": "r²SCAN", "starting_structure": "a measured one from the Crystallography Open Database"}, "values": {"mean_charges_e": {"Rb": 0.91, "Cr": 2.1, "Cl": -0.54, "O": -0.82}, "mean_basin_volumes_Å3": {"Rb": 25.9, "Cr": 7.8, "Cl": 34.3, "O": 18.1}}, "ground_state": {"method": "r²SCAN", "program": "our DFT code", "energy_above_hull_meV_per_atom": 5, "magnetic_order": "none"}, "run_times": {"this_property": ["Our DFT code, r²SCAN single point with Bader charges (24 atoms, 90 k-points): 24 s on 16 vCPUs (AMD EPYC)."]}}